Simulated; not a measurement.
{"formula": "Ba2Cu2RuO6", "space_group": "C2/m", "property": "relaxed structure and formation energy", "method": {"name": "r²SCAN", "program": "dft", "known_error": "On oxides and halides in our tests, it missed measured formation enthalpies by 0.07 eV per atom and volumes by 1% on average. Its competing phases and elements may have used one too. Put on one zero, their energies agreed within 0.13 meV per atom in nine of ten, but about one magnetic run in fifty ended in another state."}, "notes": ["A learned potential took the relaxation's first steps, and DFT finished it. No distortion of lower symmetry was looked for, except any that an order of spins or orbitals brings, so the crystal may be unstable against one.", "The hull is built from a list of measured and predicted phases of these elements, in the same method. Most of those were relaxed by a learned potential and then loosely by DFT, which in a few left the potential's cell as it was.", "In our tests the cohesive energies of 22 transition metals missed by 0.4 eV per atom on average, and a compound carries its elements' errors in proportion.", "The states at the Fermi level are averaged over about 0.1 eV.", "A label such as O1 counts that element's sites, in the structure's order.", "The formation energy is relative to bcc Ba, fcc Cu, hcp Ru and O₂ molecules.", "Our list of phases has no other structure of this formula, so none was compared.", "r²SCAN binds monovalent Cu in oxides too weakly against divalent Cu and the metal, by about 0.1 eV for each Cu atom in our test against measurement. So it makes Cu₂O unstable against CuO and Cu, though the real one is stable.", "Without a U, r²SCAN can turn an insulating oxide or halide with moments into a metal.", "The calculation leaves out spin–orbit coupling, which is strong on Ru, and can change or remove the moments, and with them the order and any gap.", "r²SCAN can give a metal moments that are too large, or that the real one lacks, and can choose the wrong order."], "caution": "Some of these results are doubtful; see the notes after them.", "values": {"formation_energy_eV_per_atom": -1.686, "energy_above_hull_meV_per_atom": 87, "cohesive_energy_eV_per_atom": 4.89, "band_gap_eV": 0.0, "states_at_fermi_level_per_eV_per_atom": 0.37, "unenhanced_sommerfeld_coefficient_mJ_per_K2_per_mol_of_atoms": 0.87, "density_g_per_cm3": 6.39, "volume_Å3_per_atom": 14.15, "magnetic_order": "antiferromagnetic", "kind_of_order_is_decided_in_this_method": false, "net_moment_μB_per_formula_unit": 0.0, "dimensions_of_bonding": 3, "is_polar": false, "nearest_neighbours_Å": {"Cu–O": 1.83, "Ru–O": 1.96, "Ba–O": 2.72}, "neighbours": {"Ba": "9 O at 2.72 to 3.11 Å and 1 Cu at 3.02 Å [2 more O at 3.36 Å]", "Cu": "3 O (1 at 1.83 and 2 at 1.86 Å) and 1 Cu at 2.64 Å [CuO₃ trigonal plane]", "Ru": "6 O (2 at 1.96 and 4 at 1.97 Å) [RuO₆ octahedron, angles 85 to 95°]", "O1": "1 Cu at 1.83 Å, 1 Ru at 1.96 Å (Cu–O–Ru 138°) and 3 Ba (1 at 2.72 and 2 at 2.92 Å)", "O2": "1 Cu at 1.86 Å, 1 Ru at 1.97 Å (Cu–O–Ru 147°) and 3 Ba (1 at 2.77, 1 at 2.91 and 1 at 3.11 Å)"}, "shortest_distances_of_other_pairs_Å": {"Ba–Ru": 3.51, "Cu–Ru": 3.54, "Ba–Ba": 3.81}, "lowest_mixture_of_other_formulas": [{"formula": "Ba3CuRu2O9", "space_group": "P2_1/m", "share_of_atoms": 0.682, "formation_energy_eV_per_atom": -2.0, "structure_is_from": "the Materials Project"}, {"formula": "BaCu2O2", "space_group": "I4_1/amd", "share_of_atoms": 0.227, "formation_energy_eV_per_atom": -1.495, "structure_is_from": "the Materials Project"}, {"formula": "CuO", "space_group": "C2/c", "share_of_atoms": 0.091, "formation_energy_eV_per_atom": -0.771, "structure_is_from": "the Materials Project"}], "energy_above_that_mixture_meV_per_atom": 87}, "structure": {"cell": {"a": 10.31, "b": 5.784, "c": 6.425, "beta": 125.67}, "sites": [["Ba", "4i", 0.2295, 0, 0.6715], ["Cu", "4i", 0.4093, 0, 0.2473], ["Ru", "2a", 0, 0, 0], ["O", "4i", 0.2323, 0, 0.2501], ["O", "8j", 0.0001, 0.2309, 0.7746]], "relaxed_in": "r²SCAN", "before_relaxation": {"source": "a calculated one from the Alexandria database", "space_group": "R-3m", "cell": {"a": 5.925, "c": 15.878}, "sites": [["Ba", "6c", 0, 0, 0.2223], ["Cu", "6c", 0, 0, 0.414], ["Ru", "3a", 0, 0, 0], ["O", "18h", 0.1514, 0.8486, 0.0779]]}}, "notes_on_the_results": {"notes": ["The crystal's relaxation began in space group R-3m with 11 atoms in the primitive cell, and didn't keep that symmetry.", "Through its 9 O, Ba shares faces with 3 Ba and 1 Ru, edges with 3 Cu and 3 Ru, and corners with 6 Ba and 3 Cu. Through its 3 O, Cu shares edges with 3 Ba, and corners with 3 Ba and 3 Ru. Through its 6 O, Ru shares faces with 2 Ba, edges with 6 Ba, and corners with 6 Cu.", "The magnetic order is undecided, since the states that were compared may fill their orbitals differently."]}, "run_times": {"relaxation_and_ground_state": ["The learned potential PET-MAD, first guess at the structure, which DFT may not use (11 atoms): 12 s on 4 vCPUs (AMD EPYC).", "r²SCAN single point, 10 runs (11 atoms): from 10 s (6×6×6 k-mesh, light settings) to 59 s (5×5×5 k-mesh, spin-polarised, light settings) on 4 vCPUs (AMD EPYC), summing to 3.7 min.", "r²SCAN single point, 11 runs (spin-polarised): from 9 s (22 atoms, 108 k-points, light settings) to 40 s (22 atoms, 288 k-points) on 16 vCPUs (AMD EPYC), summing to 3.5 min.", "r²SCAN relaxation, 3 runs (spin-polarised): from 15 s (11 atoms, 320 k-points, 5 steps) to 59 s (22 atoms, 144 k-points, 9 steps) on 16 vCPUs (AMD EPYC), summing to 2.1 min.", "r²SCAN single point with band energies (22 atoms, 288 k-points, bands at 218 k-points, spin-polarised): 77 s on 16 vCPUs (AMD EPYC).", "Together these used 2.1 vCPU-hours."]}}